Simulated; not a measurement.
{"material": "amorphous SiO₂/largely crystalline HfO₂ with an oxide layer of 75% W and 25% Sr", "family": "dipole layers between amorphous silica and largely crystalline hafnia", "design": {"dopant": "W", "codopant": "Sr", "share": 25}, "added_cations_1e14_per_cm2": {"Sr": 1.81, "W": 5.44}, "method": "Learned potentials made this structure. NEP89 quenched the two films, and PET-MAD relaxed them, and then, with every mass set to 25 u, melted the middle of the stack at 5000 K, held it at 3200 K for 4.5 ps, cooled it to 1400 K in 9 ps and then to 100 K, and relaxed it. r²SCAN at 500 eV (PAW, Γ point, dipole correction) then relaxed it for up to 12 steps, towards 0.12 eV/Å. Atoms tagged 0 stayed where the potentials put them, and those tagged 2 moved as one body. The undoped stacks' and crystalline oxides' values were calculated beforehand in the DFT code, with the same PAW files. A threshold shift is the vacuum step of a blank, which is the same stack with a layer of HfO₂, less this stack's.", "check_against_measurements": "This method missed its check: for six elements, differences between mean shifts were 0.32 V off, where 0.25 was allowed and predicting no change gives 0.44. That supports a large change's direction, and not its size. The other quantities are unchecked. Measured with Sr alone, in other stacks: the most negative of five caps of unknown dose (Kirsch et al., Applied Physics Letters, 2008), whose shifts were 0.25 to 0.6 V in size (Sivasubramani et al., VLSI Symposium 2007). No measured shift was compared for W.", "limits": "There is no silicon channel, gate metal or fixed charge, and the layer was put at the interface by hand. The potentials have no explicit long-range electrostatics. PET-MAD's energies favour large dipoles more than r²SCAN's do, so it probably exaggerates differences between layers. The slab's free faces can set its gap. The melt's height is fixed by an assumed volume for each oxide, which the added thickness mostly repeats.", "note": "This is one small glass. Its step scatters from glass to glass by 0.6 to 1.2 V, depending on the layer, so only the mean of many is a prediction. A state's shares are as the DFT code divides it among the atoms, and another division would give other shares.", "zero_of_the_shifts": "The blank only adds HfO₂ to HfO₂, which should shift nothing, yet its vacuum step lies 0.26 ± 0.05 V from that of the stack with no layer, for an unknown cause. So the zero of these shifts is unsure by about that much, and those from the blank were mostly more negative than the measured ones.", "threshold_shift_of_all_cells_V": {"mean": -0.501, "standard_error": 0.077, "cells": 128, "mean_from_the_stack_with_no_layer": -0.236}, "r2SCAN": {"vacuum_step_hafnia_less_silica_eV": -1.553, "slab_gap_eV": 3.054, "highest_filled_state_shares": {"Si": 0.01, "O": 0.97, "Hf": 0.0, "W": 0.01, "Sr": 0.01}, "lowest_empty_state_shares": {"Si": 0.01, "O": 0.38, "Hf": 0.04, "W": 0.56, "Sr": 0.01}, "threshold_shift_V": -0.422, "largest_force_left_eV_per_angstrom": 0.087, "dopants": {"Sr": {"effective_coordination_number": 5.88, "oxygen_bond_angstrom": 2.557, "share_of_its_oxygens_on_Si": 0.25, "share_of_its_oxygens_on_Hf": 0.25}, "W": {"effective_coordination_number": 4.39, "oxygen_bond_angstrom": 1.828, "share_of_its_oxygens_on_Si": 0.19, "share_of_its_oxygens_on_Hf": 0.44}}, "Si_O_Si_bridges": 45, "oxygens_on_one_Si": 6, "O_O_bonds": 0}, "structure_from_the_learned_potentials": {"cell_angstrom": [10.5, 10.5, 30.0], "elements": "Si Si O O O Si O Si Si O O Si O O Si O O O O O O Si O O Si Si Si Si O O O Si O O O O Si O Si O O O O O Si O O O Si O O Si O Si O O Si O O O Si O Si O O O O O Si O Si O O O O Hf O Hf O Hf O O Hf O Hf Hf O O Hf O O O Hf O Hf O Hf O O O Hf O Hf O Hf Hf O Hf O O O O O O O O O O O O Hf O O O O Hf Hf O O Hf O O O Hf Hf Hf O Hf O O Hf O O O O W W O O W O W O O Sr W O Sr O O O O O W O O O O O O O O", "tags": "0110110001000111101101101011110110011101111111001001001110100000110001002121111122221222211212122111112211122121112121212212121212222122211122111111111111111111111111111111", "positions_angstrom": [[5.265, 9.789, 6.074], [7.623, 5.725, 9.146], [5.644, 2.917, 13.007], [4.364, 3.748, 6.479], [9.748, 2.853, 10.798], [7.125, 2.673, 13.601], [2.082, 4.79, 7.13], [4.171, 7.804, 8.088], [0.012, 1.104, 6.801], [3.612, 9.444, 11.741], [4.382, 6.175, 7.807], [0.307, 8.926, 5.81], [2.952, 1.602, 7.284], [1.784, 5.842, 19.106], [8.914, 9.232, 10.938], [0.129, 0.162, 14.097], [8.71, 5.211, 10.26], [5.263, 8.869, 7.452], [7.306, 2.363, 10.099], [9.888, 9.03, 12.225], [6.665, 4.502, 8.6], [3.785, 7.92, 11.201], [1.794, 2.93, 9.03], [0.81, 10.486, 5.913], [0.747, 9.579, 12.987], [8.231, 9.89, 6.047], [2.086, 5.391, 12.101], [6.658, 7.303, 11.527], [7.942, 4.04, 13.704], [1.411, 0.126, 11.919], [0.596, 0.721, 8.299], [8.085, 5.635, 13.784], [8.871, 0.308, 10.577], [3.448, 6.298, 5.438], [4.139, 8.991, 5.148], [7.47, 8.73, 11.543], [2.901, 0.351, 11.349], [5.098, 3.69, 10.635], [2.056, 1.378, 8.617], [2.681, 6.774, 11.429], [9.311, 8.341, 9.644], [3.516, 7.511, 19.031], [6.694, 6.75, 10.004], [7.981, 1.692, 12.573], [10.105, 4.358, 10.239], [7.889, 7.488, 17.658], [1.498, 8.148, 5.019], [10.365, 4.466, 8.606], [8.509, 1.824, 11.016], [6.758, 9.815, 5.388], [2.825, 8.132, 7.229], [6.116, 3.247, 9.479], [8.307, 6.558, 7.899], [2.994, 7.885, 5.622], [4.032, 8.084, 9.63], [2.806, 0.506, 9.73], [4.383, 3.13, 11.988], [8.932, 0.849, 6.438], [0.835, 4.935, 11.123], [9.318, 9.075, 5.12], [3.603, 5.219, 6.699], [0.397, 2.699, 6.691], [4.455, 2.186, 7.086], [5.073, 0.924, 6.249], [3.692, 1.659, 11.858], [3.23, 4.234, 12.229], [5.297, 2.321, 8.485], [10.45, 8.149, 7.228], [1.056, 3.74, 7.799], [5.126, 7.488, 11.985], [9.045, 8.014, 8.057], [8.076, 9.159, 7.48], [2.007, 5.731, 24.922], [3.934, 4.733, 19.559], [9.002, 5.731, 24.918], [7.228, 5.898, 20.906], [7.23, 1.893, 15.033], [5.441, 3.386, 19.743], [5.578, 7.114, 20.51], [3.886, 0.737, 20.914], [8.996, 2.921, 24.978], [2.001, 0.48, 24.928], [0.254, 1.772, 24.556], [0.258, 0.519, 22.972], [0.111, 0.559, 20.87], [9.009, 9.61, 23.458], [9.007, 0.482, 24.929], [0.253, 3.245, 23.169], [3.755, 7.021, 24.554], [1.082, 1.812, 19.49], [1.937, 4.508, 21.298], [5.504, 8.171, 24.981], [8.822, 3.36, 19.307], [5.5, 0.48, 24.914], [1.81, 0.253, 18.277], [7.262, 0.513, 22.971], [2.005, 4.358, 23.45], [0.081, 9.876, 19.217], [1.256, 2.692, 14.814], [6.362, 8.504, 14.915], [7.241, 0.544, 20.786], [5.429, 9.845, 21.239], [9.0, 4.356, 23.452], [7.24, 5.767, 22.972], [0.301, 5.862, 20.819], [5.196, 8.757, 19.266], [9.01, 7.064, 20.367], [5.498, 4.36, 23.454], [2.007, 2.923, 24.978], [2.135, 6.731, 16.17], [2.005, 8.173, 24.98], [0.194, 7.565, 18.128], [2.008, 10.391, 21.29], [8.944, 1.832, 20.61], [7.259, 8.491, 23.169], [5.544, 8.628, 17.366], [5.5, 5.728, 24.932], [8.98, 9.856, 21.329], [3.742, 0.511, 22.966], [5.46, 3.528, 17.617], [5.505, 9.602, 23.451], [5.497, 2.921, 24.978], [1.774, 7.16, 21.235], [3.756, 8.487, 23.161], [0.03, 4.288, 19.337], [3.75, 1.771, 24.548], [2.082, 3.708, 19.31], [3.752, 3.235, 23.153], [5.677, 4.603, 21.396], [7.254, 7.02, 24.556], [0.258, 8.491, 23.159], [0.259, 5.768, 22.967], [7.247, 3.241, 23.159], [8.984, 8.517, 19.009], [0.257, 7.024, 24.55], [2.006, 9.609, 23.452], [3.759, 5.764, 22.97], [3.494, 6.25, 20.755], [4.157, 3.31, 15.081], [7.224, 4.561, 19.384], [7.25, 1.774, 24.55], [9.01, 8.171, 24.981], [3.754, 10.206, 19.188], [10.398, 5.493, 15.938], [1.563, 8.388, 13.662], [0.355, 6.619, 14.744], [6.562, 7.352, 16.295], [9.925, 8.075, 15.201], [0.472, 0.538, 16.778], [1.931, 7.276, 17.854], [9.6, 6.083, 13.441], [4.051, 2.804, 16.687], [3.61, 2.301, 19.652], [5.658, 1.876, 21.139], [8.335, 9.892, 14.461], [7.142, 1.61, 17.003], [7.224, 9.496, 19.427], [3.695, 8.56, 15.021], [6.889, 1.736, 18.962], [2.797, 1.319, 16.834], [5.172, 6.321, 16.302], [7.21, 6.266, 12.595], [5.351, 1.223, 16.738], [1.394, 1.047, 15.241], [8.476, 2.869, 17.36], [2.814, 0.268, 14.501], [2.31, 9.01, 17.354], [7.956, 0.084, 16.925], [2.683, 3.799, 17.389], [7.634, 6.168, 15.229], [8.97, 4.668, 21.343], [1.646, 5.728, 13.6]]}, "structure_after_r2SCAN": {"cell_angstrom": [10.5, 10.5, 30.0], "elements": "Si Si O O O Si O Si Si O O Si O O Si O O O O O O Si O O Si Si Si Si O O O Si O O O O Si O Si O O O O O Si O O O Si O O Si O Si O O Si O O O Si O Si O O O O O Si O Si O O O O Hf O Hf O Hf O O Hf O Hf Hf O O Hf O O O Hf O Hf O Hf O O O Hf O Hf O Hf Hf O Hf O O O O O O O O O O O O Hf O O O O Hf Hf O O Hf O O O Hf Hf Hf O Hf O O Hf O O O O W W O O W O W O O Sr W O Sr O O O O O W O O O O O O O O", "tags": "0110110001000111101101101011110110011101111111001001001110100000110001002121111122221222211212122111112211122121112121212212121212222122211122111111111111111111111111111111", "positions_angstrom": [[5.265, 9.789, 6.074], [7.584, 5.748, 9.129], [5.484, 3.098, 13.012], [4.364, 3.748, 6.479], [9.7, 2.91, 10.789], [6.969, 2.907, 13.609], [2.082, 4.79, 7.13], [4.171, 7.804, 8.088], [0.012, 1.104, 6.801], [3.562, 9.54, 11.767], [4.382, 6.175, 7.807], [0.307, 8.926, 5.81], [2.952, 1.602, 7.284], [1.087, 6.519, 18.954], [8.795, 9.301, 10.9], [-0.028, 0.393, 13.855], [8.67, 5.267, 10.248], [5.263, 8.869, 7.452], [7.205, 2.45, 10.186], [9.803, 9.054, 12.132], [6.665, 4.502, 8.6], [3.69, 8.016, 11.186], [1.792, 2.928, 9.03], [0.81, 10.486, 5.913], [0.592, 9.724, 12.852], [8.231, 9.89, 6.047], [1.961, 5.534, 12.113], [6.547, 7.36, 11.434], [7.698, 4.289, 13.946], [1.325, 0.192, 11.76], [0.596, 0.721, 8.299], [7.867, 5.881, 13.814], [8.736, 0.404, 10.656], [3.448, 6.298, 5.438], [4.139, 8.991, 5.148], [7.346, 8.775, 11.428], [2.854, 0.436, 11.315], [4.975, 3.786, 10.582], [2.056, 1.378, 8.617], [2.547, 6.917, 11.436], [9.268, 8.415, 9.625], [2.747, 8.267, 18.929], [6.602, 6.771, 9.926], [7.924, 1.981, 12.64], [10.056, 4.41, 10.228], [7.362, 8.145, 17.557], [1.498, 8.148, 5.019], [10.365, 4.466, 8.606], [8.432, 1.936, 11.071], [6.758, 9.815, 5.388], [2.825, 8.132, 7.229], [6.045, 3.297, 9.485], [8.307, 6.558, 7.899], [2.994, 7.885, 5.622], [3.954, 8.145, 9.613], [2.858, 0.52, 9.696], [4.251, 3.273, 11.945], [8.932, 0.849, 6.438], [0.744, 5.034, 11.129], [9.318, 9.075, 5.12], [3.603, 5.219, 6.699], [0.397, 2.699, 6.691], [4.455, 2.186, 7.086], [5.073, 0.924, 6.249], [3.58, 1.788, 11.822], [3.121, 4.391, 12.207], [5.297, 2.321, 8.485], [10.45, 8.149, 7.228], [1.056, 3.74, 7.799], [5.032, 7.548, 11.924], [9.045, 8.014, 8.057], [8.076, 9.159, 7.48], [1.274, 6.489, 24.736], [3.222, 5.46, 19.364], [8.27, 6.489, 24.732], [6.506, 6.669, 20.722], [6.987, 2.098, 15.036], [4.721, 4.128, 19.617], [4.856, 7.843, 20.307], [3.161, 1.428, 20.707], [8.263, 3.68, 24.792], [1.269, 1.238, 24.742], [-0.479, 2.53, 24.37], [-0.475, 1.277, 22.786], [-0.569, 1.294, 20.66], [8.277, 10.368, 23.272], [8.275, 1.24, 24.743], [-0.48, 4.003, 22.983], [3.022, 7.779, 24.368], [0.41, 2.508, 19.264], [1.236, 5.239, 21.122], [4.772, 8.929, 24.795], [8.107, 4.102, 19.264], [4.768, 1.238, 24.728], [1.097, 0.985, 17.98], [6.53, 1.272, 22.785], [1.273, 5.116, 23.264], [-0.607, 10.656, 18.975], [0.995, 3.032, 14.156], [6.218, 9.106, 14.864], [6.512, 1.262, 20.631], [4.696, 10.573, 21.074], [8.268, 5.114, 23.266], [6.508, 6.525, 22.786], [-0.409, 6.603, 20.619], [4.501, 9.443, 19.019], [8.277, 7.801, 20.272], [4.765, 5.118, 23.268], [1.274, 3.681, 24.792], [1.76, 7.308, 16.165], [1.272, 8.931, 24.794], [-0.481, 8.262, 18.11], [1.297, 11.086, 21.122], [8.268, 2.561, 20.532], [6.527, 9.249, 22.983], [4.934, 9.027, 17.187], [4.767, 6.487, 24.746], [8.298, 10.558, 21.093], [3.01, 1.27, 22.78], [4.748, 4.302, 17.531], [4.773, 10.36, 23.265], [4.765, 3.679, 24.792], [1.054, 7.884, 21.045], [3.023, 9.245, 22.975], [-0.67, 4.979, 19.189], [3.017, 2.529, 24.362], [1.389, 4.428, 19.084], [3.019, 3.993, 22.967], [4.921, 5.376, 21.224], [6.521, 7.778, 24.37], [-0.475, 9.249, 22.973], [-0.473, 6.526, 22.781], [6.515, 3.999, 22.973], [8.307, 9.3, 18.934], [-0.475, 7.782, 24.364], [1.274, 10.367, 23.266], [3.026, 6.522, 22.784], [2.772, 6.939, 20.616], [3.752, 3.993, 14.949], [6.503, 5.312, 19.228], [6.518, 2.532, 24.364], [8.277, 8.929, 24.795], [3.073, 10.936, 18.95], [10.249, 5.763, 15.948], [1.405, 8.597, 13.629], [0.181, 6.856, 14.708], [6.207, 7.838, 16.098], [9.78, 8.33, 15.172], [-0.07, 1.211, 16.34], [1.262, 7.984, 17.744], [9.391, 6.279, 13.465], [3.503, 3.467, 16.535], [2.909, 3.03, 19.498], [4.934, 2.592, 20.972], [8.42, 10.35, 14.938], [6.714, 2.141, 16.969], [6.47, 10.179, 19.312], [3.423, 8.946, 14.933], [6.289, 2.48, 18.87], [2.298, 1.899, 16.548], [4.767, 6.893, 15.839], [7.065, 6.298, 12.498], [4.91, 1.94, 16.662], [1.161, 1.506, 14.887], [7.896, 3.505, 17.264], [2.606, 0.675, 14.295], [1.567, 9.698, 17.163], [7.567, 0.62, 17.186], [2.025, 4.359, 17.168], [7.354, 6.628, 15.16], [8.23, 5.372, 21.15], [1.475, 5.914, 13.597]]}, "run_times": ["melt and quench of 2 cells with the learned potential PET-MAD, 64 runs (172 atoms): 2,326 to 5,954 s each on 4 vCPUs (AMD EPYC, Intel Xeon).", "r²SCAN relaxation, 128 runs (172 atoms): 147 to 1,812 s each on 16 vCPUs (AMD EPYC, Intel Xeon).", "HSE06 single point, 4 runs (172 atoms): 486 to 867 s each on 16 vCPUs (AMD EPYC, Intel Xeon)."]}